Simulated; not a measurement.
{"formula": "Pd2SnAs", "space_group": "P2_1/c", "property": "Mössbauer parameters", "of": {"nucleus": "119Sn"}, "method": {"name": "r²SCAN", "program": "dft", "known_error": "In our tests its isomer shifts missed 27 measured ones by 0.12 mm/s on average, and its splittings were typically a quarter off, and too large for tin(II)."}, "notes": ["The parameters are for atoms at rest. Velocities are for the γ ray of 23.87 keV. The splitting has the sign of eQVzz, for the excited level's tabulated quadrupole moment Q of −132 mb (Stone, IAEA, INDC(NDS)-0833, 2021).", "The isomer shift is against CaSnO₃ or SnO₂, from the density at the nucleus by a straight line that is fitted to the measured shifts of 27 sites. How well it ranks similar crystals hasn't been tested.", "Spin–orbit coupling is left out, which can move the gradients at and beside Sn. In our tests it moved some heavy elements' by next to nothing, and Bi's in Bi₂Se₃ by over half."], "values": {"sites": {"Sn": {"isomer_shift_mm_per_s": 2.02, "quadrupole_splitting_mm_per_s": 0.74, "Vzz_1e21_V_per_m2": -8.16, "asymmetry": 0.79, "Vzz_axis": "towards a neighbouring Pd"}}}, "structure": {"cell": {"a": 7.801, "b": 6.584, "c": 5.732, "beta": 89.99}, "sites": [["Pd", "4e", 0.1087, 0.204, 0.4954], ["Pd", "4e", 0.3508, 0.7206, 0.0108], ["Sn", "4e", 0.3793, 0.0992, 0.2161], ["As", "4e", 0.1232, 0.571, 0.2971]], "relaxed_in": "r²SCAN", "starting_structure": "a calculated one from the Alexandria database"}, "ground_state": {"method": "r²SCAN", "program": "dft", "energy_above_hull_meV_per_atom": 47, "magnetic_order": "none"}, "notes_on_the_results": {"notes": ["By Löwdin's projections, Sn's valence shell holds 1.49 s and 2.53 p electrons, of which the p orbital along the axis of Vzz holds 0.90 electrons, and the two across it 0.81 each on average. These counts move charge from anions to cations, so they compare only between sites with like neighbours, and to about 0.03 electron. In our tests an imbalance of under 0.2 electron followed the gradient poorly. In a few test crystals an s electron was worth about +3.6 mm/s of shift, and a p electron −0.4."]}, "run_times": {"this_property": ["r²SCAN single point with electric field gradients, 2 runs (16 atoms): 34 s (300 k-points) and 40 s (672 k-points) on 16 vCPUs.", "r²SCAN single point (16 atoms, 280 k-points): 29 s on 16 vCPUs (AMD EPYC).", "Together these used 27 vCPU-minutes."]}}